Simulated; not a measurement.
{"formula": "K3AgMn2Cl8", "space_group": "P-3m1", "property": "Bader charges", "method": {"name": "r²SCAN+U+rVV10 (U = 1.7 eV on Mn), with Bader's analysis of the density", "program": "our DFT code", "known_error": "In our tests on over 100 crystals, our DFT code's and VASP's mean charges of an element differed by 0.01 e in the median, and by about 0.3 e at most, in perchlorates, where our DFT code's match a calculation with all the electrons."}, "notes": ["A Bader charge is not an oxidation state: in a salt it's usually smaller, and in an alloy it also counts how the atoms share the space.", "Our own script averages the atoms' charges, and gives any maximum of the density on a bond between two like atoms of a non-metal or metalloid to those atoms.", "The remaining notes are on the crystal's structure and ground state.", "In our tests on five chlorides and bromides, the gap in r²SCAN with a U was up to 1.5 eV too narrow.", "r²SCAN+U+rVV10 can choose the wrong magnetic order, or give one to a crystal that really has none."], "values": {"mean_charges_e": {"K": 0.89, "Ag": 0.64, "Mn": 1.39, "Cl": -0.76}, "mean_basin_volumes_Å3": {"K": 23.7, "Ag": 18.4, "Mn": 13.8, "Cl": 34.9}}, "structure": {"cell": {"a": 7.166, "c": 8.927}, "sites": [["K", "1a", 0, 0, 0], ["K", "2d", "1/3", "2/3", 0.4039], ["Ag", "1b", 0, 0, 0.5], ["Mn", "2d", "1/3", "2/3", 0.8169], ["Cl", "2d", "1/3", "2/3", 0.0736], ["Cl", "6i", 0.1648, 0.8352, 0.693]], "relaxed_in": "r²SCAN+U+rVV10 (U = 1.7 eV on Mn)", "starting_structure": "a calculated one from the Alexandria database"}, "ground_state": {"method": "r²SCAN+U+rVV10", "program": "our DFT code", "energy_above_hull_meV_per_atom": 95, "magnetic_order": "antiferromagnetic"}, "run_times": {"this_property": ["Our DFT code, r²SCAN+U+rVV10 single point with Bader charges (28 atoms, 72 k-points, spin-polarised): 2.0 min on 16 vCPUs (Intel Xeon)."]}}